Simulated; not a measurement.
{"formula": "BaZnO2", "space_group": "Pna2_1", "property": "spontaneous polarisation and its reversal", "method": {"name": "r²SCAN, by the Berry phase along a path from a relaxed non-polar structure, at 0 K", "program": "The DFT code, with our own scripts for that structure, the path, the branch and the barrier", "known_error": "In our tests on 22 ferroelectric phases, the polarisation at 0 K was typically 28% from the one measured at finite temperature and usually too high, by half or more in all five with barriers under 5 meV per atom. At worst it was 6.6 times the measured one in SrBi₂Ta₂O₉ and 3.5 times in Sn₂P₂S₆, or 1.9 and 2.3 times other published values, which we took up only after seeing those misses. No measurement tests the barrier or the field."}, "notes": ["The polarisation is the change from the reference, a non-polar structure halfway to the reversed crystal, on the one branch that the Berry phase follows over 7 points of a path from there to the crystal, which are interpolated and not relaxed. It is the charge that this route carries, and one that moves other atoms, or turns whole molecules, can give another size or the opposite sign.", "The reference was relaxed with its symmetry held, and is given with its own axes, origin and order of sites.", "The reference is the top of the path. Another route could be easier.", "Of six far references that were found, DFT was given only the two that a learned potential, PET-OMat, chose after relaxing each itself. No value here is the potential's.", "References were sought only in the crystal's primitive cell. An antipolar order that needs a larger cell wasn't tried, and could lie far lower, even below the crystal.", "Beside a near reference, a far one is taken for the top of the polar well only where a firm path with a low barrier leads to it.", "The remaining notes are on the crystal's structure and ground state.", "The gap in r²SCAN is typically 20 to 30% too narrow, by our tests."], "caution": "Some of these results are doubtful; see the notes after them.", "structure": {"cell": {"a": 6.34, "b": 7.34, "c": 5.863}, "sites": [["Ba", "4a", 0.1419, 0.1114, 0], ["Zn", "4a", 0.0762, 0.633, 0.0057], ["O", "4a", 0.0027, 0.4168, 0.8245], ["O", "4a", 0.1166, 0.1587, 0.4446]], "relaxed_in": "r²SCAN", "starting_structure": "a calculated one from the Alexandria database"}, "values": {"spontaneous_polarisation_μC_per_cm2": 4.4, "switching_barrier_upper_bound_meV_per_atom": 20.9, "polar_well_depth_upper_bound_meV_per_atom": 20.9, "ideal_switching_field_upper_bound_MV_per_cm": null, "its_components_along_the_axes_μC_per_cm2": {"c": -4.4}, "quanta_between_branches_μC_per_cm2": {"c": 34.4}, "shifts_along_the_polarisation_Å": {"Ba": 0.06, "Zn": 0.02, "O1": -0.38, "O2": 0.38}, "reference_band_gap_eV": 2.48, "reference_energy_above_the_crystal_meV_per_atom": 20.9, "reference_structure": {"space_group": "Pnma", "cell": {"a": 6.447, "b": 6.033, "c": 6.604}, "sites": [["Ba", "4c", 0.1788, 0.25, 0.3476], ["Zn", "4c", 0.0914, 0.25, 0.8415], ["O", "4a", 0, 0, 0], ["O", "4c", 0.3965, 0.25, 0.8897]]}}, "ground_state": {"method": "r²SCAN", "program": "dft", "energy_above_hull_meV_per_atom": 79, "magnetic_order": "none"}, "notes_on_the_results": {"notes": ["The shifts of the crystal's sites run from the reference to the crystal, and are measured from the mean of the O atoms. The largest shift in any direction is 0.72 Å, of O.", "No switching field is given, since the polarisation, as interpolated over 4 even steps, grows only slowly along part of the path, or falls there.", "The path has a gap at every point that was calculated.", "Another reference, in space group Pnma, lies 62.6 meV per atom above the crystal. Its unrelaxed path's barrier is 94.0 meV per atom. By that route the polarisation would be 64.5 μC/cm² along +c, since other atoms end in other places, and so more or less charge is carried across the crystal.", "The search went on to far references, which take a large shear, or a shift of over 1.2 Å for some atom or 0.56 Å as a root mean square. Their paths' values are printed only for comparison, since a real crystal may well not switch by so long a route.", "A far one, in space group P2/c, lies 67.8 meV per atom above the crystal. Its unrelaxed path's barrier is 109 meV per atom, and it carries 4.4 μC/cm².", "A far one, in space group C222_1, lies 37.7 meV per atom below the crystal. Its unrelaxed path's barrier is 195 meV per atom from the crystal's side and 232 from that lower structure's, and it carries 38.8 μC/cm².", "A far reference lies below the crystal, so the crystal is at best metastable.", "The remaining notes are on the crystal's structure and ground state.", "The crystal lies 79 meV per atom above another structure of this formula, a measured one (COD 1540010) in space group P3_121."]}, "run_times": {"this_property": ["r²SCAN relaxation, 6 runs (16 atoms): from 13 s (36 k-points, 2 steps) to 39 s (36 k-points, 15 steps) on 4 vCPUs (AMD EPYC), summing to 2.2 min.", "r²SCAN relaxation, 2 runs (16 atoms, 36 k-points): 6 s (2 steps) and 13 s (11 steps) on 16 vCPUs (AMD EPYC).", "r²SCAN single point, 3 runs (16 atoms): from 17 s (150 k-points) to 26 s (160 k-points) on 4 vCPUs (AMD EPYC), summing to 61 s.", "r²SCAN single point (16 atoms, 144 k-points): 9 s on 16 vCPUs (AMD EPYC).", "r²SCAN single point with band energies, 3 runs (16 atoms): from 9 s (36 k-points, bands at 72 k-points) to 12 s (36 k-points, bands at 98 k-points) on 16 vCPUs (AMD EPYC), summing to 30 s.", "r²SCAN single point with band energies, 5 runs (16 atoms): from 9 s (36 k-points, bands at 4 k-points) to 20 s (36 k-points, bands at 44 k-points) on 4 vCPUs (AMD EPYC), summing to 60 s.", "r²SCAN single point with Berry-phase polarisation, 16 runs (16 atoms): from 23 s (120 k-points) to 49 s (6×6×6 k-mesh) on 4 vCPUs (AMD EPYC), summing to 9.3 min.", "r²SCAN single point with Berry-phase polarisation, 18 runs (16 atoms): from 12 s to 22 s (both of those: 180 k-points) on 16 vCPUs (AMD EPYC), summing to 5.0 min.", "The learned potential PET-OMat, screening of polarisation-switching paths (16 atoms, 6 paths): 21 s on 4 vCPUs (Intel Xeon).", "Together these used 2.5 vCPU-hours."]}}